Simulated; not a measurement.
{"formula": "Bi2SbAs", "space_group": "R3m", "property": "electric field gradients and quadrupole couplings", "method": {"name": "r²SCAN+rVV10", "program": "dft", "known_error": "In our tests on 74 crystals, 83 quadrupole couplings of various elements lay typically 10% from the measured ones, and within 25% four times in five, though small ones can be far off."}, "notes": ["The gradients are for atoms at rest. Vzz is the tensor's principal value of largest size. A coupling is the size of eQVzz/h, for the isotope's tabulated quadrupole moment Q (Stone, IAEA, INDC(NDS)-0833, 2021, and for Bi arXiv:2503.19488). A site's number counts its element's sites in the structure's order. The gradients are calculated with harder PAW data than usual, which can change the gradients at elements other than Bi by about a tenth.", "Spin–orbit coupling is left out, which can move the gradients at and beside Bi and Sb. In our tests it moved some heavy elements' by next to nothing, and Bi's in Bi₂Se₃ by over half."], "caution": "Some of these results are doubtful; see the notes after them.", "values": {"sites": {"Bi1": {"Vzz_1e21_V_per_m2": -5.6, "asymmetry": 0.0, "Vzz_axis": "along c", "isotope": "209Bi", "quadrupole_coupling_size_MHz": 57.2, "highest_NQR_line_MHz": 9.53}, "Bi2": {"Vzz_1e21_V_per_m2": -14.7, "asymmetry": 0.0, "Vzz_axis": "along c", "isotope": "209Bi", "quadrupole_coupling_size_MHz": 150, "highest_NQR_line_MHz": 25.1}, "Sb": {"Vzz_1e21_V_per_m2": -3.44, "asymmetry": 0.0, "isotope": "121Sb", "quadrupole_coupling_size_MHz": 45.1, "highest_NQR_line_MHz": 13.5}, "As": {"Vzz_1e21_V_per_m2": -5.13, "asymmetry": 0.0, "isotope": "75As", "quadrupole_coupling_size_MHz": 38.5, "highest_NQR_line_MHz": 19.3}}}, "structure": {"cell": {"a": 4.195, "c": 25.155}, "sites": [["Bi", "3a", 0, 0, 0], ["Bi", "3a", 0, 0, 0.1831], ["Sb", "3a", 0, 0, 0.3999], ["As", "3a", 0, 0, 0.5743]], "relaxed_in": "r²SCAN+rVV10", "starting_structure": "a calculated one from the Alexandria database"}, "ground_state": {"method": "r²SCAN+rVV10", "program": "dft", "energy_above_hull_meV_per_atom": 59, "magnetic_order": "none"}, "notes_on_the_results": {"notes": ["By Löwdin's projections, Bi1's p orbital along the axis of Vzz holds 1.00 electrons, and the two across it 0.96 each on average; Bi2's p orbital along the axis of Vzz holds 1.01 electrons, and the two across it 0.90 each on average. These counts move charge from anions to cations, so they compare only between sites with like neighbours, and to about 0.03 electron. In our tests an imbalance of under 0.2 electron followed the gradient poorly.", "At Sb and As, a coarser mesh of k-points may change the gradient by up to a quarter, or by 0.04 × 10²¹ V/m² where it is small."]}, "run_times": {"this_property": ["r²SCAN+rVV10 single point with electric field gradients, 2 runs (4 atoms, 800 eV cutoff): 23 s (3,200 k-points) and 80 s (10,584 k-points) on 16 vCPUs (AMD EPYC).", "r²SCAN+rVV10 single point (4 atoms, 2,048 k-points): 42 s on 4 vCPUs (AMD EPYC).", "Together these used 30 vCPU-minutes."]}}